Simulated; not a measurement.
{"formula": "Rb2AgI3", "space_group": "Pnma", "property": "electronic permittivity and Born charges", "method": {"name": "HSE06 perturbation theory, with the ions held, on the structure from r²SCAN+rVV10", "program": "dft", "known_error": "In our tests of HSE06 on 19 crystals without moments, the electronic permittivity was typically 2% from the measured one, and at worst 35% too low."}, "notes": ["The indices and the reflectance, at normal incidence, hold well below the gap and above the vibrations, and the polarisability is by Clausius and Mossotti's relation. A single permittivity is a mean over directions, and the single index and the reflectance follow from the mean electronic permittivity. The principal indices are listed lowest first, and the birefringence is their spread.", "Tensors have x along a and y in the plane of a and b, and a Born tensor is that of the atom at its site's listed position, with a row for each direction of the field. An element's sites are numbered in the structure's order.", "The structure's stability wasn't tested in HSE06.", "The values leave out spin–orbit coupling.", "The remaining notes are on the crystal's structure and ground state.", "r²SCAN+rVV10 puts Cu's and Ag's filled d levels too high, so such a compound's gap is typically 1 to 2 eV too narrow, and can close.", "With spin–orbit coupling a gap in r²SCAN+rVV10 is usually too narrow, so it needn't be nearer the real one than the gap without."], "caution": "Some of these results are doubtful; see the notes after them.", "structure": {"cell": {"a": 10.134, "b": 4.869, "c": 19.846}, "sites": [["Rb", "4c", 0.0755, 0.25, 0.2104], ["Rb", "4c", 0.2541, 0.25, 0.9585], ["Ag", "4c", 0.1362, 0.25, 0.6365], ["I", "4c", 0.1925, 0.25, 0.7771], ["I", "4c", 0.3847, 0.25, 0.5706], ["I", "4c", 0.498, 0.25, 0.1016]], "relaxed_in": "r²SCAN+rVV10", "starting_structure": "a measured one from the Crystallography Open Database"}, "values": {"electronic_permittivity": 3.29, "refractive_index": 1.81, "principal_refractive_indices": [1.802, 1.808, 1.835], "birefringence": 0.033, "reflectance_below_the_gap": 0.084, "electronic_polarisability_Å3_per_formula_unit": 25.3, "electronic_permittivity_tensor": [[3.25, 0, 0], [0, 3.37, 0], [0, 0, 3.27]], "born_charges_e": [{"site": "Rb1", "mean": 1.18, "tensor": [[1.19, 0, -0.15], [0, 1.28, 0], [-0.2, 0, 1.08]]}, {"site": "Rb2", "mean": 1.28, "tensor": [[1.32, 0, -0.07], [0, 1.08, 0], [-0.03, 0, 1.42]]}, {"site": "Ag", "mean": 1.09, "tensor": [[0.98, 0, -0.02], [0, 1.28, 0], [-0.06, 0, 1.01]]}, {"site": "I1", "mean": -1.15, "tensor": [[-1.06, 0, -0.01], [0, -1.01, 0], [-0.06, 0, -1.39]]}, {"site": "I2", "mean": -1.17, "tensor": [[-1.35, 0, 0.09], [0, -1.0, 0], [0.12, 0, -1.17]]}, {"site": "I3", "mean": -1.22, "tensor": [[-1.07, 0, 0.14], [0, -1.64, 0], [0.07, 0, -0.95]]}]}, "ground_state": {"method": "r²SCAN+rVV10", "program": "dft", "energy_above_hull_meV_per_atom": 0, "magnetic_order": "none"}, "notes_on_the_results": {"notes": ["Those differ slightly, which adds to the error of any difference between the runs, and can by itself fail a check.", "The field's k-mesh was a little too coarse. So HSE06's response is corrected by two thirds of the change that r²SCAN shows from that mesh to a converged one, since HSE06's electronic permittivity changed by about that share in our tests. Uncorrected, the mean electronic permittivity is 3.26.", "The remaining notes are on the crystal's structure and ground state.", "The ground state's band edges weren't searched for again with spin–orbit coupling, so its gap with that may be too wide."]}, "run_times": {"this_property": ["HSE06 single point (24 atoms, 4 k-points): 44 s on 16 vCPUs (AMD EPYC).", "HSE06 DFPT permittivity and Born charges with their ground state (24 atoms, 4 k-points): 19 min on 32 vCPUs (AMD EPYC).", "r²SCAN DFPT permittivity and Born charges with their ground state (24 atoms, 4 k-points): 2.6 min on 16 vCPUs (AMD EPYC).", "r²SCAN DFPT permittivity and Born charges with their ground state (24 atoms, 12 k-points, further k-points of its own for the field's response): 1.8 min on 16 vCPUs (AMD EPYC).", "Together these used 12 vCPU-hours."]}}